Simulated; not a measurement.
{"formula": "Ba2CaPt4Sn3", "space_group": "P-4m2", "property": "relaxed structure and formation energy", "method": {"name": "r²SCAN", "program": "our DFT code", "known_error": "On alloys and other crystals with few anions or none in our tests, it missed measured formation enthalpies by 0.05 eV per atom and volumes by 1.5% on average. Its competing phases and elements may have used any of our builds. Put on one zero, their energies agreed within 0.13 meV per atom in nine of ten, but about one magnetic run in fifty ended in another state."}, "notes": ["A learned potential took the relaxation's first steps, and DFT finished it. No distortion of lower symmetry was looked for, except any that an order of spins or orbitals brings, so the crystal may be unstable against one.", "The values with spin–orbit coupling rest on a further run, with no atom moved. All the others leave it out. In our tests on six compounds, our DFT code and VASP differed by 0.01 eV per atom on average in the coupling's effect on the formation energy.", "The hull is built from a list of measured and predicted phases of these elements, in the same method. Most of those were relaxed by a learned potential and then loosely by DFT, which in a few left the potential's cell as it was.", "In our tests the cohesive energies of 22 transition metals missed by 0.4 eV per atom on average, and a compound carries its elements' errors in proportion.", "The states at the Fermi level are averaged over about 0.1 eV.", "A label such as Pt1 counts that element's sites, in the structure's order.", "The formation energy is relative to bcc Ba, fcc Ca, fcc Pt and grey Sn.", "Our list of phases has no other structure of this formula, so none was compared.", "r²SCAN puts grey tin, the reference for Sn, about 0.1 eV per atom too far below white tin, the metal (against the real difference in Mehl et al., arXiv:2010.07168). So a metal's formation energy can be about 0.1 eV too high for each Sn atom, as our fit to measured intermetallics also finds, with a wide scatter. That changes its energy above the hull only where elemental Sn is a competing phase."], "structure": {"cell": {"a": 4.745, "c": 11.086}, "sites": [["Ba", "2g", 0, 0.5, 0.2633], ["Ca", "1a", 0, 0, 0], ["Pt", "1c", 0.5, 0.5, 0.5], ["Pt", "1d", 0, 0, 0.5], ["Pt", "2g", 0, 0.5, 0.8595], ["Sn", "1b", 0.5, 0.5, 0], ["Sn", "2g", 0, 0.5, 0.6162]], "relaxed_in": "r²SCAN", "before_relaxation": {"source": "a calculated one from the Alexandria database", "space_group": "P-4m2", "cell": {"a": 4.775, "c": 11.187}, "sites": [["Ba", "2g", 0, 0.5, 0.2637], ["Ca", "1a", 0, 0, 0], ["Pt", "1c", 0.5, 0.5, 0.5], ["Pt", "1d", 0, 0, 0.5], ["Pt", "2g", 0, 0.5, 0.8599], ["Sn", "1b", 0.5, 0.5, 0], ["Sn", "2g", 0, 0.5, 0.6168]]}}, "values": {"formation_energy_eV_per_atom": -0.885, "energy_above_hull_meV_per_atom": 69, "cohesive_energy_eV_per_atom": 4.75, "band_gap_eV": 0.0, "states_at_fermi_level_per_eV_per_atom": 0.61, "unenhanced_sommerfeld_coefficient_mJ_per_K2_per_mol_of_atoms": 1.44, "density_g_per_cm3": 9.66, "volume_Å3_per_atom": 24.96, "magnetic_order": "none", "formation_energy_with_spin_orbit_eV_per_atom": -0.849, "band_gap_with_spin_orbit_eV": 0.0, "states_at_fermi_level_with_spin_orbit_per_eV_per_atom": 0.61, "dimensions_of_bonding": 3, "is_polar": false, "nearest_neighbours_Å": {"Pt–Sn": 2.7, "Ca–Pt": 2.84, "Ba–Pt": 3.54}, "neighbours": {"Ba": "8 Pt (4 at 3.54 and 4 at 3.62 Å), 6 Sn (4 at 3.61 and 2 at 3.76 Å) and 2 Ca at 3.76 Å [1 more Sn at 3.91 Å]", "Ca": "4 Pt at 2.84 Å, 4 Sn at 3.35 Å and 4 Ba at 3.76 Å [distorted cuboctahedron]", "Pt1 and Pt2": "4 Sn at 2.70 Å, 4 Pt at 3.35 Å and 4 Ba at 3.54 Å", "Pt3": "3 Sn (1 at 2.70 and 2 at 2.84 Å), 2 Ca at 2.84 Å and 4 Ba at 3.62 Å", "Sn1": "4 Pt at 2.84 Å, 4 Ca at 3.35 Å and 4 Ba at 3.76 Å [distorted cuboctahedron]", "Sn2": "5 Pt at 2.70 Å and 4 Ba at 3.61 Å [1 more Ba at 3.91 Å]"}, "lowest_mixture_of_other_formulas": [{"formula": "BaPtSn", "space_group": "P2_13", "share_of_atoms": 0.45, "formation_energy_eV_per_atom": -0.963, "structure_is_by_analogy": true}, {"formula": "BaPt2Sn2", "space_group": "P2_1/m", "share_of_atoms": 0.25, "formation_energy_eV_per_atom": -0.869, "structure_is_from": "OQMD"}, {"formula": "CaPt2", "space_group": "Fd-3m", "share_of_atoms": 0.15, "formation_energy_eV_per_atom": -1.024, "structure_is_from": "the Materials Project"}, {"formula": "CaPtSn", "space_group": "Pnma", "share_of_atoms": 0.15, "formation_energy_eV_per_atom": -1.0, "structure_is_from": "the Materials Project"}], "energy_above_that_mixture_meV_per_atom": 69}, "notes_on_the_results": {"notes": ["No lower state came from starting with parallel spins."]}, "run_times": {"relaxation_and_ground_state": ["The learned potential PET-MAD, first guess at the structure, which DFT may not use (10 atoms): 13 s on 4 vCPUs (Intel Xeon).", "Our DFT code, r²SCAN single point, 5 runs (10 atoms): from 12 s (128 k-points, light settings) to 34 s (384 k-points) on 4 vCPUs (AMD EPYC), summing to 2.0 min.", "Our DFT code, r²SCAN relaxation (10 atoms, 144 k-points, 6 steps): 32 s on 4 vCPUs (AMD EPYC).", "Our DFT code, r²SCAN single point with band energies (10 atoms, 196 k-points, bands at 101 k-points): 16 s on 16 vCPUs (AMD EPYC).", "Our DFT code, r²SCAN single point with density of states (10 atoms, 72 k-points, 576-point k-mesh for the density of states): 34 s on 4 vCPUs (AMD EPYC).", "Our DFT code, r²SCAN+SOC single point with density of states (10 atoms, 72 k-points, 576-point k-mesh for the density of states): 32 s on 16 vCPUs (AMD EPYC).", "Together these used 26 vCPU-minutes."]}}